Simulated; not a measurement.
{"formula": "NaVS2", "space_group": "R3m", "property": "spontaneous polarisation and its reversal", "method": {"name": "r²SCAN, with a search for a non-polar structure from which the Berry phase could be followed, at 0 K", "program": "The DFT code, with our own scripts for that search", "known_error": "The error of these figures isn't known, since our tests against measurement counted no such run."}, "notes": ["References were sought only in the cell of the crystal's magnetic order. An antipolar order that needs a larger cell wasn't tried, and could lie far lower, even below the crystal.", "The remaining notes are on the crystal's structure and ground state.", "A real form can lie above another if it is made at high pressure or temperature. DFT can also misrank two forms, as r²SCAN puts rutile above anatase, and hcp Co above bcc.", "r²SCAN can choose the wrong magnetic order, or give one to a crystal that really has none."], "caution": "Some of these results are doubtful; see the notes after them.", "structure": {"cell": {"a": 3.543, "c": 20.115}, "sites": [["Na", "3a", 0, 0, 0], ["V", "3a", 0, 0, 0.1681], ["S", "3a", 0, 0, 0.5693], ["S", "3a", 0, 0, 0.7665]], "relaxed_in": "r²SCAN", "starting_structure": "a calculated one from the Materials Project"}, "values": {"spontaneous_polarisation_μC_per_cm2": null, "switching_barrier_upper_bound_meV_per_atom": null, "polar_well_depth_upper_bound_meV_per_atom": null, "ideal_switching_field_upper_bound_MV_per_cm": null}, "ground_state": {"method": "r²SCAN", "program": "dft", "energy_above_hull_meV_per_atom": 20, "magnetic_order": "antiferromagnetic", "kind_of_order_is_decided_in_this_method": false}, "notes_on_the_results": {"notes": ["This run failed a check, so its figures are only in these notes, as calculated, and aren't given as values. In r²SCAN the crystal's own gap is only 0.07 eV, under our limit of 0.15 eV, below which a Berry phase may not be converged.", "No polarisation or barrier is given. The reference is a non-polar structure halfway to the reversed crystal, but a point on the way to it came out with no gap, or nearly none, which in a magnet may be a failing of the calculation. Each atom is taken straight to a nearby place of its kind in the reversed copy, so routes on which a group turns far, and most on which layers slide, aren't tried.", "Relaxed with its symmetry held, the reference has space group C2/m, and came out 20.7 meV per atom below the crystal.", "With its own axes and origin, it has a = 13.294 Å, b = 3.525 Å, c = 6.226 Å and beta = 98.95°, with Na at 2a (0, 0, 0), Na at 2d (0, 0.5, 0.5), V at 4i (0.2504, 0, 0.7467), S at 4i (0.1451, 0, 0.3798) and S at 4i (0.3523, 0, 0.119).", "Another reference, in space group P2_1/m, lies 20.5 meV per atom below the crystal, so the crystal is at best metastable. It gives no polarisation, since a point on the way to it came out with no gap, or nearly none, which in a magnet may be a failing of the calculation.", "The lowest reference did relax, but we give no depth for the polar well where a calculation on its route failed or is in doubt.", "The reference lies below the crystal, so the crystal is at best metastable.", "The remaining notes are on the crystal's structure and ground state.", "The crystal lies 20 meV per atom above another structure of this formula, one from the Materials Project in space group R-3m.", "The magnetic order is undecided, since the lowest states are too close to rank with confidence.", "In its magnetic order, a distortion strains the crystal by up to 1.0% and shifts atoms by up to 0.03 Å, which is averaged out in the structure that is given.", "Calculated moments can open a gap as narrow as this crystal's in one that is really a metal, as r²SCAN's do in TaSe₂, though a real gap may also be wider."]}, "run_times": {"this_property": ["r²SCAN relaxation, 4 runs (16 atoms, spin-polarised): from 13 s (80 k-points, 2 steps) to 54 s (160 k-points, 9 steps) on 16 vCPUs (Intel Xeon), summing to 2.0 min.", "r²SCAN single point, 2 runs (16 atoms, spin-polarised): 15 s (144 k-points) and 18 s (160 k-points) on 16 vCPUs (Intel Xeon).", "r²SCAN single point with band energies, 6 runs (16 atoms, spin-polarised): from 13 s (144 k-points, bands at 15 k-points) to 43 s (144 k-points, bands at 132 k-points) on 16 vCPUs, summing to 2.5 min.", "r²SCAN single point with Berry-phase polarisation, 10 runs (16 atoms, 98 k-points, spin-polarised): 12 to 48 s each on 16 vCPUs, summing to 3.5 min.", "r²SCAN single point with Berry-phase polarisation, stopped by an error, 4 runs (16 atoms, 98 k-points, spin-polarised): 60 to 92 s each on 16 vCPUs (Intel Xeon), summing to 4.9 min.", "Together these used 3.6 vCPU-hours."]}}